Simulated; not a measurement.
{"property": "how strain changes a hop's barrier", "host": "polar orthorhombic HfO2", "formula": "HfO2", "defect": "an interstitial Cr", "symbol": "Cr_i", "method": "Plane-wave PAW DFT, in a supercell of 144 sites with one k-point away from Γ, Gaussian smearing of 0.01 eV and no symmetry, at 0 K and without vibrations, dispersion or spin–orbit coupling. The starts are the lowest form and the highest saddle of the lowest path for long-range travel that a search with elastic bands had found in r²SCAN, without strain and with an older build. r²SCAN relaxed the atoms to 0.005 eV/Å without strain, and to 0.01 at each strain of the series. The saddle, to twice those forces, came from a minimum-mode search that tested its curvature and order once but not its ends, and was mostly followed by relaxations across that mode and our own Newton steps along it. HSE06 and PBEsol each moved the atoms again, without strain. Each method has its own lattice and elastic constants, and its cutoff's middle is 570 eV in r²SCAN, 510 eV in HSE06 and 510 eV in PBEsol. Each relaxed cell was searched for lower electronic states, with an open shell's net spin held. A strained one starts from the unstrained structure and magnetic order, so another form may come lower under strain. Dipoles come from the stress less the perfect supercell's, averaged over the defect's own symmetry.", "known_error": "This kind missed its check against measurements. The main methods missed five measured migration volumes, all small, by 93% of their mean size on average. Only one was in a host with a gap, germanium, where r²SCAN has the right sign but over twice the size. No saddle's anisotropy was checked. A migration volume can depend on the supercell's size, mostly in oxides and Ge. In r²SCAN a larger supercell changed 13 of 77 migration volumes by over 10% and 0.5 Å³, with a median of 19% among those. Ten of them were among the 32 in oxides, and two among the five in Ge.", "definitions": "Strain and stress are positive in tension. The conventional cell's a lies along x and its b in the plane of x and y, and tensors are listed as xx, yy, zz, yz, xz and xy. The elastic dipole is minus the formation energy's slope in the strain, with the atoms' chemical potentials fixed. The relaxation volume is that energy's slope in the pressure, where 1 Å³ is 6.24 meV/GPa. It's the crystal's change of volume at a fixed number of sites. An atom's listed neighbours are only its nearest, and may leave out bonds that are over about a tenth longer. The barrier is the saddle's energy over the lowest form's, which needn't lie beside it, and leaves out the defect's formation. The migration dipole is the saddle's less the mean over the lowest form's orientations, and a positive migration volume means that pressure raises the barrier. Under biaxial strain the crystal is a film on the named plane with a free face, and under uniaxial stress a bar along the named direction with free sides, both by linear elasticity.", "notes": ["By the search, a change of spin on the way could lower the barrier.", "This charge needn't be the stable one at a given Fermi level.", "The series changes the barrier by more than the margin at which the search met another path's top. No such rival was strained, so at the larger strains this needn't be the barrier to travel.", "Without strain, one such path runs only along one line, or any equivalent one, and the search found none as low that spreads further.", "All the methods share a supercell and k-point that needn't have the host's symmetry. Where an unpaired electron has nearly equal orbitals to choose from, that can pick one or turn the dipole."], "host_crystal": {"space_group": "Pca2_1", "a_b_c_Å": {"r²SCAN": [5.246, 5.03, 5.059], "HSE06": [5.245, 5.034, 5.061], "PBEsol": [5.228, 5.018, 5.042]}, "volume_per_atom_Å3": {"r²SCAN": 11.12, "HSE06": 11.14, "PBEsol": 11.02}, "bulk_modulus_GPa": {"r²SCAN": 223, "HSE06": 222, "PBEsol": 222}, "elastic_constants_in_r²SCAN_GPa": {"C11": 391, "C12": 149, "C13": 112, "C22": 419, "C23": 134, "C33": 411, "C44": 98, "C55": 94, "C66": 138}, "band_gap_eV": {"r²SCAN": 4.94, "HSE06": 6.09, "PBEsol": 4.34}, "gap_under_pressure_meV_per_GPa": {"r²SCAN": 11.1, "HSE06": 8.8, "PBEsol": 11.4}}, "lowest_form": {"charge": 0, "net_spin_μB": 2, "structure_in_r²SCAN": {"point_group_within_0.04_Å": "1", "in_words": "One Cr lies between the sites, with 5 O at 1.95 to 2.11 Å, 3 Hf at 2.46 to 2.58 Å and 1 Hf at 2.78 Å. The host's other largest moves are O by 0.33 Å. The largest moments, in μB, are 1.48 on Cr and 0.10 on Hf.", "nearest_atoms_Å": ["Cr 0.00 0.00 0.00", "O 1.36 0.85 -1.10", "O -0.90 -1.38 1.10", "O -0.63 -1.29 -1.42", "O -0.12 1.30 1.56", "O -1.36 1.35 -0.88", "Hf -2.43 -0.36 -0.13", "Hf 0.40 2.51 -0.20", "Hf 0.78 -0.42 2.43", "Hf 0.39 -2.75 -0.13"]}, "Bader_charges_and_volumes_in_r²SCAN": "Cr +0.83 e and 9.2 Å³; the perfect host's Hf +2.74 e and 9.8 Å³; the perfect host's O -1.37 e and 11.8 Å³", "elastic_dipole_eV": {"r²SCAN": [15.7, 16.0, 15.1, -1.9, 1.4, -0.2], "HSE06": [15.2, 15.4, 14.2, -1.9, 1.6, -0.1], "PBEsol": [14.8, 14.8, 14.1, -1.8, 1.6, 0.2]}, "relaxation_volume_Å3": {"r²SCAN": 11.2, "HSE06": 10.8, "PBEsol": 10.5}}, "saddle": {"charge": 0, "net_spin_μB": 2, "structure_in_r²SCAN": {"point_group_within_0.04_Å": "1", "in_words": "One Cr lies between the sites, with 2 O at 1.90 to 1.91 Å, 1 O at 2.06 Å and 2 Hf at 2.35 to 2.37 Å. One O has 1 Cr at 1.90 Å and 3 Hf at 2.02 to 2.17 Å, and lies 0.64 Å from a site of O, which in the perfect crystal has 4 neighbours at a mean 2.18 Å. The host's other largest moves are Hf by 0.41 Å, O by 0.40 Å and Hf by 0.35 Å. The largest moments, in μB, are 1.94 on Cr.", "nearest_atoms_Å": ["Cr 0.28 -0.90 0.12", "O -0.28 0.90 -0.12", "O 1.06 -2.47 0.88", "Hf -0.93 1.96 1.48", "O -1.62 -1.45 0.70", "Hf 1.35 1.82 -1.06", "Hf -1.50 -0.41 -1.35", "Hf 2.07 -0.54 1.61"]}, "Bader_charges_and_volumes_in_r²SCAN": "Cr +0.80 e and 10.7 Å³; O -1.33 e and 9.9 Å³", "elastic_dipole_eV": {"r²SCAN": [28.3, 23.2, 19.0, -0.8, 10.7, -2.3], "HSE06": [31.4, 22.1, 19.3, 0.0, 12.2, -2.3], "PBEsol": [22.9, 22.0, 18.2, -3.0, 8.5, -2.1]}, "relaxation_volume_Å3": {"r²SCAN": 16.9, "HSE06": 17.8, "PBEsol": 15.1}}, "hop": {"largest_moves_between_its_ends": "Cr by (1.5, 0.0, -2.5) Å", "barrier_eV": {"r²SCAN": 2.31, "HSE06": 2.25, "PBEsol": 2.62}, "migration_dipole_eV": {"r²SCAN": [12.6, 7.2, 3.9, -0.8, 10.7, -2.3], "HSE06": [16.2, 6.8, 5.1, 0.0, 12.2, -2.3], "PBEsol": [8.2, 7.1, 4.1, -3.0, 8.5, -2.1]}, "migration_volume_Å3": {"r²SCAN": 5.7, "HSE06": 7.0, "PBEsol": 4.6}, "slopes_of_the_barrier": {"meV_per_%_of_biaxial_strain": {"(0 0 1)": {"r²SCAN": -175, "HSE06": -200, "PBEsol": -127}}, "meV_per_%_of_strain_under_uniaxial_stress": {"[1 0 0]": {"r²SCAN": -98, "HSE06": -134, "PBEsol": -51}}}, "classical_rates_with_an_assumed_prefactor_of_1e13_per_s": {"at_400_°C": {"log10_of_hops_per_s": {"r²SCAN": -4.3, "HSE06": -3.8, "PBEsol": -6.6}, "factor_at_1_GPa_of_pressure": {"r²SCAN": 0.54, "HSE06": 0.47, "PBEsol": 0.61}, "range_of_the_methods_in_decades": 2.8}}}, "agreement_of_the_methods": "Each of the defect's volumes and slopes has 3 methods. Of the 5 that aren't close to zero, they agree on every sign, and their range is a median 34% of the largest size.", "series_in_r²SCAN": {"hydrostatic_pressure": {"volume_change_%": [-1.5, 0.0, 1.5], "pressure_GPa": [3.49, 0.0, -3.19], "lowest_form": {"change_in_formation_energy_meV": [239, 0, -228], "mean_distance_from_Cr_to_its_5_nearest_O_Å": [2.012, 2.018, 2.025]}, "saddle": {"change_in_formation_energy_meV": [353, 0, -355], "mean_distance_from_Cr_to_its_3_nearest_O_Å": [1.94, 1.956, 1.971]}, "barrier_eV": [2.427, 2.313, 2.186]}, "biaxial_strain_on_(0 0 1)": {"strain_%": [-2.0, -1.0, 0.0, 1.0, 2.0], "stress_GPa": [-10.48, -5.03, 0.0, 4.53, 8.4], "volume_change_per_unit_strain": 1.4, "lowest_form": {"change_in_formation_energy_meV": [457, 227, 0, -225, -448], "mean_distance_from_Cr_to_its_5_nearest_O_Å": [2.011, 2.014, 2.018, 2.024, 2.031]}, "saddle": {"change_in_formation_energy_meV": [757, 388, 0, -410, -824], "mean_distance_from_Cr_to_its_3_nearest_O_Å": [1.917, 1.935, 1.956, 1.971, 1.988]}, "barrier_eV": [2.613, 2.474, 2.313, 2.128, 1.937]}, "uniaxial_stress_along_[1 0 0]": {"strain_%": [-1.0, 0.0, 1.0], "stress_GPa": [-3.38, 0.0, 3.15], "volume_change_per_unit_strain": 0.52, "lowest_form": {"change_in_formation_energy_meV": [81, 0, -84], "mean_distance_from_Cr_to_its_5_nearest_O_Å": [2.019, 2.018, 2.018]}, "saddle": {"change_in_formation_energy_meV": [152, 0, -198], "mean_distance_from_Cr_to_its_3_nearest_O_Å": [1.939, 1.956, 1.961]}, "barrier_eV": [2.384, 2.313, 2.199]}}, "run_times": ["r²SCAN relaxation and search for lower states of the perfect supercell, in the DFT code (144 atoms): 171 s on 16 vCPUs (AMD EPYC).", "r²SCAN relaxation and search for lower states, in the DFT code (145 atoms): 340 s on 16 vCPUs (Intel Xeon).", "r²SCAN relaxations and searches for lower states under strain of the perfect supercell, in the DFT code, 3 runs (144 atoms): 252 to 462 s each on 16 vCPUs (AMD EPYC).", "r²SCAN relaxations and searches for lower states under strain, in the DFT code (145 atoms): 3,061 s on 16 vCPUs (AMD EPYC).", "r²SCAN saddle search and search for lower states, in the DFT code (145 atoms): 2,928 s on 16 vCPUs (AMD EPYC).", "r²SCAN saddle searches and searches for lower states under strain, in the DFT code (145 atoms): 11,057 s on 16 vCPUs (Intel Xeon).", "HSE06 relaxation and search for lower states of the perfect supercell, in the DFT code (144 atoms): 43 s on one H200.", "HSE06 relaxation and search for lower states, in the DFT code (145 atoms): 52 s on one H100.", "HSE06 saddle search and search for lower states, in the DFT code (145 atoms): 322 s on one H100.", "PBEsol relaxation and search for lower states of the perfect supercell, in the DFT code (144 atoms): 105 s on 8 vCPUs (AMD EPYC).", "PBEsol relaxation and search for lower states, in the DFT code (145 atoms): 380 s on 8 vCPUs (AMD EPYC 9755).", "PBEsol saddle search and search for lower states, in the DFT code (145 atoms): 2,656 s on 8 vCPUs (Intel Xeon)."]}